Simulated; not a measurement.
{"material": "amorphous SiO₂/largely crystalline HfO₂ with an oxide layer of 75% Ba and 25% Rb", "family": "dipole layers between amorphous silica and largely crystalline hafnia", "design": {"dopant": "Ba", "codopant": "Rb", "share": 25}, "added_cations_1e14_per_cm2": {"Ba": 5.44, "Rb": 1.81}, "method": "Learned potentials made this structure. NEP89 quenched the two films, and PET-MAD relaxed them, and then, with every mass set to 25 u, melted the middle of the stack at 5000 K, held it at 3200 K for 4.5 ps, cooled it to 1400 K in 9 ps and then to 100 K, and relaxed it. r²SCAN at 500 eV (PAW, Γ point, dipole correction) then relaxed it for up to 12 steps, towards 0.12 eV/Å. Atoms tagged 0 stayed where the potentials put them, and those tagged 2 moved as one body. The undoped stacks' and crystalline oxides' values were calculated beforehand in the DFT code, with the same PAW files. A threshold shift is the vacuum step of a blank, which is the same stack with a layer of HfO₂, less this stack's.", "check_against_measurements": "This method missed its check: for six elements, differences between mean shifts were 0.32 V off, where 0.25 was allowed and predicting no change gives 0.44. That supports a large change's direction, and not its size. The other quantities are unchecked. No measured shift was compared for Ba. No measured shift was compared for Rb.", "limits": "There is no silicon channel, gate metal or fixed charge, and the layer was put at the interface by hand. The potentials have no explicit long-range electrostatics. PET-MAD's energies favour large dipoles more than r²SCAN's do, so it probably exaggerates differences between layers. The slab's free faces can set its gap. The melt's height is fixed by an assumed volume for each oxide, which the added thickness mostly repeats.", "note": "This is one small glass. Its step scatters from glass to glass by 0.6 to 1.2 V, depending on the layer, so only the mean of many is a prediction. A state's shares are as the DFT code divides it among the atoms, and another division would give other shares.", "zero_of_the_shifts": "The blank only adds HfO₂ to HfO₂, which should shift nothing, yet its vacuum step lies 0.26 ± 0.05 V from that of the stack with no layer, for an unknown cause. So the zero of these shifts is unsure by about that much, and those from the blank were mostly more negative than the measured ones.", "threshold_shift_of_all_cells_V": {"mean": -1.419, "standard_error": 0.091, "cells": 123, "mean_from_the_stack_with_no_layer": -1.155}, "r2SCAN": {"vacuum_step_hafnia_less_silica_eV": -0.217, "slab_gap_eV": 4.051, "highest_filled_state_shares": {"O": 0.95, "Si": 0.0, "Hf": 0.05, "Ba": 0.0, "Rb": 0.0}, "lowest_empty_state_shares": {"O": 0.58, "Si": 0.11, "Hf": 0.19, "Ba": 0.09, "Rb": 0.04}, "threshold_shift_V": -1.605, "largest_force_left_eV_per_angstrom": 0.115, "dopants": {"Ba": {"effective_coordination_number": 5.55, "oxygen_bond_angstrom": 2.706, "share_of_its_oxygens_on_Si": 0.75, "share_of_its_oxygens_on_Hf": 0.38}, "Rb": {"effective_coordination_number": 5.51, "oxygen_bond_angstrom": 2.972, "share_of_its_oxygens_on_Si": 0.3, "share_of_its_oxygens_on_Hf": 0.9}}, "Si_O_Si_bridges": 42, "oxygens_on_one_Si": 13, "O_O_bonds": 0}, "structure_from_the_learned_potentials": {"cell_angstrom": [10.5, 10.5, 30.0], "elements": "O O Si O O O O O O Si Si Si Si O O Si O Si O O O Si Si O O Si O O Si O O O O Si O Si Si O O Si O O O O O O O O Si O O O Si O O O O Si Si Si Si O Si Si O O O O O Si O O Hf O O Hf O Hf Hf O O O Hf Hf O O Hf O Hf O Hf O O O Hf O Hf O O O O O Hf O O O O O O O O O O O O O O O O Hf O O Hf Hf O O O Hf O O Hf Hf O O O Hf O O Hf Hf O Hf Hf Hf O Ba O O Rb Ba Ba Ba Rb O O Ba O Ba O", "tags": "110010010100100011101110111010101001111001101001011001010110000100111010212121212121211122222212111112212222111211112111111211222211222212212122111111111111111", "positions_angstrom": [[4.808, 0.885, 15.043], [4.325, 8.551, 10.051], [0.344, 5.976, 6.355], [9.718, 9.804, 5.543], [5.249, 1.919, 10.439], [4.152, 6.838, 8.041], [7.251, 0.693, 5.427], [7.597, 7.659, 10.714], [0.529, 8.757, 7.662], [6.468, 0.994, 11.081], [0.458, 9.596, 9.034], [3.5, 6.407, 6.614], [5.623, 4.822, 12.258], [6.832, 5.11, 6.905], [0.654, 3.058, 8.086], [5.507, 4.121, 6.773], [6.933, 10.457, 9.909], [9.02, 8.346, 11.143], [7.946, 5.704, 9.258], [6.113, 8.684, 8.047], [1.827, 2.452, 10.399], [5.644, 3.351, 9.768], [8.201, 5.982, 10.87], [4.323, 5.068, 6.158], [3.921, 10.032, 17.203], [2.907, 8.674, 10.937], [5.586, 3.523, 13.142], [5.189, 3.599, 8.281], [0.682, 2.059, 9.4], [5.562, 2.706, 5.901], [7.022, 5.649, 12.029], [8.28, 10.356, 7.631], [5.871, 0.34, 12.379], [6.818, 10.139, 8.314], [4.544, 0.043, 5.511], [3.09, 7.877, 15.203], [8.478, 2.992, 10.672], [2.517, 7.066, 13.917], [9.674, 9.222, 9.944], [5.759, 1.071, 6.064], [3.595, 9.379, 7.662], [4.632, 6.031, 12.841], [7.248, 3.253, 9.659], [9.48, 6.137, 7.284], [1.889, 8.809, 15.745], [8.721, 3.647, 7.635], [3.735, 7.748, 5.652], [1.722, 9.08, 9.923], [0.486, 8.895, 6.028], [9.716, 2.208, 10.076], [3.339, 6.91, 16.465], [1.92, 6.02, 6.832], [4.563, 8.34, 8.466], [6.526, 9.858, 16.403], [1.916, 9.595, 5.583], [5.068, 4.518, 10.725], [0.292, 7.362, 5.458], [2.999, 6.132, 12.67], [8.033, 9.564, 17.029], [8.717, 0.44, 6.159], [3.476, 9.358, 6.033], [0.119, 4.393, 5.876], [10.071, 3.192, 6.87], [4.898, 10.075, 15.92], [9.642, 1.796, 6.158], [0.574, 0.648, 8.658], [2.644, 7.072, 11.348], [3.163, 9.591, 12.179], [9.182, 10.448, 16.282], [8.234, 5.179, 7.772], [8.939, 9.028, 12.576], [5.866, 0.78, 7.661], [6.598, 5.879, 23.046], [8.967, 2.029, 18.14], [4.85, 6.993, 22.755], [9.348, 3.788, 16.738], [6.597, 4.506, 24.518], [5.148, 3.97, 20.506], [1.351, 3.216, 24.146], [6.382, 8.359, 20.654], [3.1, 4.507, 24.517], [4.543, 7.94, 18.569], [8.35, 8.466, 24.142], [1.219, 10.114, 20.273], [1.352, 9.721, 22.559], [8.37, 7.042, 19.494], [8.495, 1.786, 20.106], [8.46, 8.004, 16.692], [3.098, 5.879, 23.043], [3.099, 9.756, 24.518], [10.1, 0.633, 23.042], [10.099, 4.509, 24.519], [3.1, 2.066, 24.573], [6.6, 7.316, 24.571], [1.293, 6.776, 20.296], [1.351, 4.47, 22.562], [8.405, 5.008, 20.372], [10.097, 5.879, 21.032], [4.951, 5.253, 19.073], [1.368, 4.826, 19.493], [8.806, 4.869, 18.38], [8.348, 4.471, 22.563], [8.35, 3.215, 24.146], [2.489, 8.49, 19.93], [10.1, 2.067, 24.57], [3.099, 7.315, 24.568], [4.85, 1.744, 22.755], [10.1, 7.318, 24.57], [7.07, 0.54, 20.86], [7.827, 3.66, 15.696], [6.506, 5.669, 20.993], [8.348, 9.72, 22.558], [1.029, 1.718, 19.194], [9.884, 0.461, 20.894], [0.405, 2.516, 16.288], [1.152, 9.904, 18.185], [8.349, 6.995, 22.754], [3.195, 6.168, 20.981], [6.998, 3.231, 20.115], [4.956, 7.007, 20.192], [10.001, 5.646, 16.219], [3.438, 3.064, 20.302], [0.081, 1.006, 17.471], [6.599, 0.63, 23.045], [0.973, 7.124, 18.265], [9.706, 3.292, 20.632], [10.099, 9.759, 24.512], [1.351, 8.466, 24.142], [4.849, 9.717, 22.561], [1.351, 1.747, 22.755], [8.29, 8.924, 20.503], [1.406, 3.208, 20.494], [4.85, 4.468, 22.56], [6.6, 2.066, 24.571], [6.6, 9.757, 24.517], [4.85, 8.463, 24.144], [10.396, 8.444, 20.506], [8.349, 1.746, 22.754], [3.099, 0.63, 23.046], [9.554, 6.743, 17.852], [1.349, 6.996, 22.753], [2.669, 8.45, 17.812], [10.098, 5.881, 23.046], [4.85, 3.214, 24.144], [2.827, 0.53, 20.986], [7.134, 1.718, 14.367], [4.52, 8.704, 14.966], [8.164, 9.819, 18.643], [6.062, 6.042, 16.598], [10.242, 7.987, 14.479], [5.906, 8.399, 12.536], [1.151, 5.052, 10.296], [2.658, 4.321, 17.142], [7.745, 1.903, 11.66], [9.009, 4.429, 11.177], [4.916, 10.466, 19.7], [2.297, 4.739, 12.504], [3.462, 1.722, 12.621], [9.695, 6.787, 11.252]]}, "structure_after_r2SCAN": {"cell_angstrom": [10.5, 10.5, 30.0], "elements": "O O Si O O O O O O Si Si Si Si O O Si O Si O O O Si Si O O Si O O Si O O O O Si O Si Si O O Si O O O O O O O O Si O O O Si O O O O Si Si Si Si O Si Si O O O O O Si O O Hf O O Hf O Hf Hf O O O Hf Hf O O Hf O Hf O Hf O O O Hf O Hf O O O O O Hf O O O O O O O O O O O O O O O O Hf O O Hf Hf O O O Hf O O Hf Hf O O O Hf O O Hf Hf O Hf Hf Hf O Ba O O Rb Ba Ba Ba Rb O O Ba O Ba O", "tags": "110010010100100011101110111010101001111001101001011001010110000100111010212121212121211122222212111112212222111211112111111211222211222212212122111111111111111", "positions_angstrom": [[4.643, 1.127, 15.01], [4.316, 8.539, 10.049], [0.344, 5.976, 6.355], [9.718, 9.804, 5.543], [5.261, 1.943, 10.458], [4.152, 6.838, 8.041], [7.251, 0.693, 5.427], [7.561, 7.696, 10.696], [0.529, 8.757, 7.662], [6.478, 1.016, 11.102], [0.458, 9.596, 9.034], [3.5, 6.407, 6.614], [5.553, 4.889, 12.226], [6.832, 5.11, 6.905], [0.654, 3.058, 8.086], [5.507, 4.121, 6.773], [6.927, 10.483, 9.91], [8.987, 8.369, 11.15], [7.942, 5.719, 9.25], [6.113, 8.684, 8.047], [1.833, 2.468, 10.394], [5.639, 3.372, 9.777], [8.159, 6.022, 10.866], [4.323, 5.068, 6.158], [3.661, 10.406, 17.213], [2.904, 8.702, 10.937], [5.523, 3.579, 13.086], [5.189, 3.599, 8.281], [0.688, 2.066, 9.401], [5.562, 2.706, 5.901], [6.964, 5.698, 12.007], [8.28, 10.356, 7.631], [5.891, 0.38, 12.414], [6.818, 10.139, 8.314], [4.544, 0.043, 5.511], [2.941, 8.145, 15.288], [8.468, 3.019, 10.683], [2.529, 7.222, 14.009], [9.677, 9.231, 9.953], [5.759, 1.071, 6.064], [3.595, 9.379, 7.662], [4.575, 6.089, 12.833], [7.244, 3.282, 9.664], [9.48, 6.137, 7.284], [1.709, 9.114, 15.692], [8.721, 3.647, 7.635], [3.735, 7.748, 5.652], [1.73, 9.096, 9.908], [0.486, 8.895, 6.028], [9.729, 2.262, 10.088], [3.079, 7.262, 16.628], [1.92, 6.02, 6.832], [4.563, 8.34, 8.466], [6.288, 10.198, 16.514], [1.916, 9.595, 5.583], [5.033, 4.567, 10.684], [0.292, 7.362, 5.458], [2.936, 6.248, 12.768], [7.788, 9.951, 17.146], [8.717, 0.44, 6.159], [3.476, 9.358, 6.033], [0.119, 4.393, 5.876], [10.071, 3.192, 6.87], [4.692, 10.369, 15.972], [9.642, 1.796, 6.158], [0.574, 0.648, 8.658], [2.588, 7.134, 11.404], [3.195, 9.639, 12.155], [8.892, 10.881, 16.394], [8.234, 5.179, 7.772], [8.862, 9.04, 12.585], [5.866, 0.78, 7.661], [6.256, 6.305, 23.175], [8.632, 2.452, 18.28], [4.507, 7.419, 22.884], [8.998, 4.184, 16.877], [6.254, 4.932, 24.647], [4.806, 4.402, 20.646], [1.008, 3.642, 24.275], [6.061, 8.787, 20.77], [2.758, 4.933, 24.646], [4.237, 8.389, 18.706], [8.007, 8.892, 24.271], [0.901, 10.548, 20.382], [1.009, 10.147, 22.689], [8.05, 7.459, 19.619], [8.153, 2.221, 20.249], [8.242, 8.403, 16.802], [2.755, 6.305, 23.173], [2.756, 10.182, 24.647], [9.757, 1.059, 23.171], [9.756, 4.935, 24.648], [2.757, 2.492, 24.702], [6.257, 7.742, 24.7], [0.961, 7.213, 20.424], [1.008, 4.896, 22.692], [8.063, 5.447, 20.506], [9.76, 6.314, 21.159], [4.613, 5.685, 19.211], [1.002, 5.259, 19.617], [8.436, 5.278, 18.5], [8.005, 4.897, 22.692], [8.007, 3.641, 24.275], [2.169, 8.921, 20.025], [9.757, 2.494, 24.699], [2.756, 7.741, 24.698], [4.507, 2.17, 22.885], [9.757, 7.745, 24.699], [6.741, 0.946, 20.977], [7.514, 4.012, 15.782], [6.159, 6.105, 21.122], [8.005, 10.146, 22.687], [0.686, 2.153, 19.344], [9.548, 0.888, 21.016], [0.085, 2.942, 16.446], [0.909, 10.353, 18.253], [8.006, 7.421, 22.884], [2.849, 6.603, 21.111], [6.656, 3.661, 20.259], [4.608, 7.443, 20.331], [9.7, 6.032, 16.358], [3.083, 3.522, 20.452], [-0.239, 1.445, 17.62], [6.256, 1.056, 23.175], [0.666, 7.56, 18.365], [9.36, 3.73, 20.764], [9.756, 10.185, 24.641], [1.008, 8.892, 24.271], [4.506, 10.143, 22.69], [1.008, 2.173, 22.884], [7.959, 9.355, 20.639], [1.042, 3.657, 20.65], [4.508, 4.894, 22.69], [6.257, 2.492, 24.701], [6.257, 10.183, 24.646], [4.507, 8.889, 24.274], [10.081, 8.879, 20.61], [8.006, 2.173, 22.884], [2.756, 1.056, 23.176], [9.256, 7.124, 18.002], [1.006, 7.422, 22.883], [2.379, 8.858, 17.896], [9.756, 6.307, 23.176], [4.508, 3.641, 24.273], [2.5, 0.955, 21.109], [7.023, 1.959, 14.458], [4.385, 8.949, 15.07], [7.876, 10.223, 18.754], [5.796, 6.473, 16.86], [10.085, 8.149, 14.644], [5.876, 8.457, 12.59], [1.097, 5.054, 10.427], [2.381, 4.674, 17.326], [7.752, 1.93, 11.673], [8.962, 4.462, 11.206], [4.586, 10.9, 19.815], [2.186, 4.873, 12.66], [3.455, 1.738, 12.65], [9.647, 6.811, 11.248]]}, "run_times": ["melt and quench of 2 cells with the learned potential PET-MAD, 64 runs (159 atoms): 1,761 to 6,635 s each on 4 vCPUs (AMD EPYC, Intel Xeon).", "r²SCAN relaxation, 123 runs (159 atoms): 126 to 4,817 s each on 16 vCPUs (AMD EPYC, Intel Xeon).", "HSE06 single point, 4 runs (159 atoms): 655 to 1,001 s each on 16 vCPUs (Intel Xeon)."]}